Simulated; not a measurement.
{"formula": "ZnGeP2", "space_group": "I-42d", "property": "the thermal expansion, the Grüneisen parameter, and the volume and bulk modulus when warm", "method": {"name": "quasi-harmonic phonons, starting from the crystal as relaxed in r²SCAN", "program": "The DFT code; the learned potential PET-OMAD; the learned potential PET-MAD; the learned potential PET-OMat", "settings": {"functional": "PBEsol", "axes": false}, "run_in": "PBEsol", "by_quantity": ["bulk modulus: PBEsol, Reuss's bound at 300 K, on the crystal relaxed again in that", "Grüneisen parameter: PBEsol, quasi-harmonic to first order, at 300 K, on the crystal relaxed again in that", "heat capacity: PBEsol, quasi-harmonic to first order, at constant pressure, with the electrons' part, if any, at 300 K, on the crystal relaxed again in that", "linear thermal expansion: PBEsol, quasi-harmonic to first order, at 300 K, on the crystal relaxed again in that; a mean over directions", "mean linear thermal expansion: PBEsol, quasi-harmonic to first order, on the crystal relaxed again in that; a mean over directions"], "in_general": "Phonons at a few wavevectors are calculated with the crystal pulled and pushed, after relaxing it in the chosen functional. Grüneisen's relation gives the expansion, at the volume of 0 K. Further anharmonicity and magnetic disorder are left out. For 50 simple crystals at 300 K, PBEsol and r²SCAN were typically 5–10% off measurement, and one time in ten a quarter off (Adachi, 2009; Corruccini and Gniewek, 1961; others). The DFT code gives the forces and stresses. Our own scripts take the compliance and the phonons by finite differences, and sum over the modes. Learned potentials, on structures that they relaxed, usually guide the choice of wavevectors and swelling.", "caveats": ["Learned potentials only chose its wavevectors and screened its stability.", "This first-order formula was chosen here over the full quasi-harmonic one because it matched measured expansions better, and this crystal may have been among those compared."]}, "caution": "Some of these results are doubtful; see the notes after them.", "structure": {"cell": {"a": 5.447, "c": 10.73}, "sites": [["Zn", "4a", 0, 0, 0], ["Ge", "4b", 0, 0, 0.5], ["P", "8d", 0.2542, 0.25, 0.125]], "relaxed_in": "r²SCAN", "starting_structure": "a measured one from the Crystallography Open Database"}, "values": {"mean_linear_thermal_expansion_at_300_K_by_PBEsol_in_10⁻⁶/K": 6.0, "mean_linear_thermal_expansion_from_300_to_1000_K_by_PBEsol_in_10⁻⁶/K": 6.9, "mean_Grüneisen_parameter_at_300_K_by_PBEsol": 0.8, "thermal_pressure_coefficient_at_300_K_by_PBEsol_in_MPa/K": 1.48, "Reuss_bulk_modulus_at_300_K_by_PBEsol_in_GPa": "81.0 (and 83.5 at 0 K without vibrations)", "heat_capacity_at_constant_pressure_at_300_K_by_PBEsol_in_J/(K·mol_of_atoms)": 22.0, "volume_at_300_K_with_vibrations_by_PBEsol_in_Å³_per_atom": "19.84 (and 19.69 without them)", "mean_linear_thermal_expansion_at_300_K_in_the_full_quasi-harmonic_approximation_by_PBEsol_in_10⁻⁶/K": 6.2, "share_of_the_positive_part_of_the_expansion_at_300_K_that_modes_with_a_negative_Grüneisen_parameter_cancel_by_PBEsol_in_%": 6}, "notes_on_the_results": {"notes": ["Thermal expansion, quasi-harmonic to first order, in the DFT code with PBEsol, after relaxing the crystal again in that method, to 19.69 Å³ per atom. The phonons are frozen waves at 3 special wavevectors, in supercells of up to 32 atoms, with the crystal pulled and pushed by up to 0.8%. As a check, another set that samples the zone more coarsely (3 special wavevectors, in supercells of up to 32 atoms) gives a mean coefficient of 5.9 × 10⁻⁶/K and a mean Grüneisen parameter of 0.79. Both sets were chosen by the learned potentials PET-OMAD and PET-MAD, which give 5.1 and 6.3 × 10⁻⁶/K for the mean coefficient, on structures that the potentials relaxed and DFT didn't.", "At 300 K the mean linear coefficient is 6.0 × 10⁻⁶/K. The mean coefficient is 1.8 at 100 K, 4.8 at 200 K, 6.6 at 400 K, 6.8 at 500 K, 7.1 at 700 K, 7.2 at 1000 K and 7.3 at 1300 K, and averages 6.9 from 300 to 1000 K. The modes and the stiffness are kept as at 0 K, so a real crystal's coefficient usually rises further when hot.", "At 300 K the coefficient is the mean Grüneisen parameter, 0.80, times the heat capacity, 1.84 J/(K cm³), over three times the bulk modulus, 81.9 GPa by Reuss's bound, all at the volume that zero-point motion gives at 0 K. The first two multiply to the thermal pressure coefficient, by which the pressure rises at fixed volume: 1.48 MPa/K. The full quasi-harmonic approximation, which lets the crystal soften as it swells and here, as a simplification, takes each frequency as a straight line in the strain, gives 6.2 × 10⁻⁶/K, and in insulators tends to overshoot.", "The lowest third of the modes, at 99 cm⁻¹ on average and with 44% of their kinetic energy on Zn, have a Grüneisen parameter of −0.02, and add −0.1 × 10⁻⁶/K to the mean coefficient. For the middle third (256 cm⁻¹, 48% on P) those are 1.27 and 3.2, and for the highest (366 cm⁻¹, 80% on P) 1.32 and 2.9. In the coarser set of wavevectors the parameters differ from these by up to 0.05, and the frequencies by up to 1%. Modes with a negative Grüneisen parameter cancel 6% of what the rest adds. In the coarser set that share is 9%.", "Zero-point motion changes the static crystal's volume by +0.50%, and warming to 300 K by a further +0.28%, which makes 19.84 Å³ per atom. That takes the bulk modulus from the static crystal's 83.5 GPa to 81.0. The heat capacity at 300 K is 21.9 J/(K·mol of atoms) at constant volume, and 22.0 at constant pressure.", "The calculated modes' frequencies follow, in cm⁻¹ at the volume of 0 K, with each one's Grüneisen parameter under an even pressure in brackets. At q = (1/4, 0, 1/4), which stands for 25.0% of the zone: 51 (0.11), 62 (0.37), 95 (1.12), 97 (−0.40), 103 (−0.22), 111 (−0.15), 119 (0.31), 130 (0.08), 136 (0.27), 194 (1.27), 202 (1.31), 220 (1.01), 312 (1.42), 322 (1.43), 329 (1.48), 330 (1.51), 338 (1.33), 341 (1.36), 361 (1.41), 363 (1.31), 375 (1.38), 378 (1.33), 381 (1.22), 387 (1.26). At q = (1/4, 0, 3/4), which stands for 25.0% of the zone: 72 (−0.04), 90 (0.21), 94 (−0.29), 97 (−0.31), 101 (−0.23), 107 (−0.36), 113 (0.01), 123 (0.14), 143 (1.04), 187 (1.04), 205 (1.29), 215 (1.30), 313 (1.49), 322 (1.58), 329 (1.47), 334 (1.46), 345 (1.33), 349 (1.31), 361 (1.37), 364 (1.34), 372 (1.21), 376 (1.33), 379 (1.30), 383 (1.26). At q = (1/2, 1/4, 1/4), which stands for 50.0% of the zone: 79 (−0.61), 85 (−0.27), 89 (−0.34), 93 (0.00), 100 (0.20), 106 (−0.04), 113 (0.24), 132 (0.28), 168 (1.17), 191 (1.20), 200 (1.12), 206 (1.00), 310 (1.44), 322 (1.52), 326 (1.47), 333 (1.46), 343 (1.36), 348 (1.35), 362 (1.38), 363 (1.34), 373 (1.28), 378 (1.27), 381 (1.36), 381 (1.27). Here q is in the reciprocal axes of the conventional cell.", "In DFT the crystal is stable at the wavevectors that were calculated, near the volume that zero-point motion gives it, and hasn't been tested elsewhere. It is stable throughout the zone in the learned potentials PET-OMAD, PET-MAD and PET-OMat, on structures that the potentials relaxed and DFT didn't. Left out are defects, melting and other changes of phase, and any anharmonicity beyond the modes' shift with strain."]}, "run_times": {"this_calculation": ["PBEsol single point, 12 runs (8 atoms): from 4 s (245 k-points) to 14 s (147 k-points) on 4 vCPUs (Intel Xeon), summing to 1.9 min.", "PBEsol single point, 126 runs (32 atoms): from 14 s (36 k-points) to 2.4 min (45 k-points, 525 eV cutoff) on 16 vCPUs, summing to 86 min.", "PBEsol relaxation (8 atoms, 75 k-points, 5 steps): 10 s on 4 vCPUs (Intel Xeon).", "The learned potential PET-OMAD, relaxation, and quasi-harmonic phonons in supercells (8-atom unit cell): 69 s on 4 vCPUs (AMD EPYC).", "The learned potential PET-MAD, relaxation, and quasi-harmonic phonons in supercells (8-atom unit cell): 98 s on 4 vCPUs (AMD EPYC).", "The learned potential PET-OMat, relaxation, and quasi-harmonic phonons in supercells (8-atom unit cell): 67 s on 4 vCPUs (AMD EPYC).", "Together these used 23 vCPU-hours."]}}